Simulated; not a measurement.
{"formula": "AcAlOsO6", "space_group": "P312", "property": "magnetic ground state among collinear orders", "method": {"name": "r²SCAN", "program": "dft", "known_error": "On insulators without a U in our tests, it told rightly whether a magnet has a net moment or is an antiferromagnet in 124 of 135, missed measured ordered moments by 0.4 μB on average, and gave an order to 9 of 22 that really have none."}, "notes": ["The moments are spins alone, and a site's is that within a sphere whose radius is about 0.4 of its atom's shortest bond. That holds only a third to three quarters of a 4d or 5d ion's spin.", "The values with spin–orbit coupling rest on a further run, with no atom moved and the spins started along c. All the others leave it out.", "The magnetic orders were compared without spin–orbit coupling, which is strong on Os, and can change which is lowest."], "caution": "Some of these results are doubtful; see the notes after them.", "values": {"magnetic_order": "antiferromagnetic", "kind_of_order_is_decided_in_this_method": true, "net_moment_μB_per_formula_unit": 0.0, "site_moments_μB": {"Os": [0.86, -0.86], "O": [0.07, -0.07]}, "with_spin_orbit": {"sizes_of_spin_moments_μB": {"Os": 0.82}}, "without_it_on_the_same_k_points": {"sizes_of_spin_moments_μB": {"Os": 0.86}}, "list_of_orders_from_another_structure_or_filling": [{"order": "parallel spins", "energy_meV_per_magnetic_atom": 0}, {"order": "the ground state's order (spins opposed in 2/3 of the Os–Os pairs at 5.08 Å and half at 5.36 Å)", "energy_meV_per_magnetic_atom": 4.5}, {"order": "spins opposed in 2/3 of the Os–Os pairs at 5.08 Å and all at 5.36 Å", "energy_meV_per_magnetic_atom": 7.4}, {"order": "spins opposed in 1/3 of the Os–Os pairs at 5.08 Å and none at 5.36 Å", "energy_meV_per_magnetic_atom": 11.9}]}, "structure": {"cell": {"a": 5.09, "c": 5.349}, "sites": [["Al", "1a", 0, 0, 0], ["Ac", "1d", "1/3", "2/3", 0.5], ["Os", "1e", "2/3", "1/3", 0], ["O", "6l", 0.331, 0.0511, 0.7996]], "relaxed_in": "r²SCAN", "starting_structure": "a calculated one from the Alexandria database"}, "ground_state": {"method": "r²SCAN", "program": "dft", "energy_above_hull_meV_per_atom": 20}, "notes_on_the_results": {"notes": ["By their coarse meshes of k-points, the list's energies can be several meV off.", "The runs in the list of orders had another structure, spin state or filling of the orbitals than the ground state, so their energies don't measure the coupling of its spins.", "Spins are opposed in 2/3 of the Os–Os pairs at 5.09 Å and in half at 5.35 Å.", "This is the lowest state found from nine collinear starts. The list's distances and energies, per Os, are from rougher runs with fewer k-points, on the structure to which parallel spins first relaxed. With the two compared states relaxed and with the full k-points, this state lies 11.1 meV per Os below parallel spins. The list leaves out further states, from +20 up.", "Parallel spins gain 54 meV per Os on leaving the crystal's symmetry, under which the electrons share a degenerate level's orbitals equally. That comes from filling some of those orbitals rather than others, together with the distortion, and mostly from the filling if the atoms hardly move. The comparison of the orders allows for it.", "In its magnetic order, a distortion strains the crystal by up to 2.4% and shifts atoms by up to 0.07 Å, which is averaged out in the structure that is given. Before that averaging, Os has 6 O at 1.89 to 1.96 Å.", "The ground state's band edges weren't searched for again with spin–orbit coupling, so its gap with that may be too wide.", "Without a U, the gap in r²SCAN of a compound with moments on an open d shell can be several times too narrow."]}}